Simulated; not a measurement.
{"fragment": "HCl", "formula": "HCl", "covered_by": "Cl*, 10 in the cell, or 8.6 a nm²", "face": "Al₃Sc(111)", "about": "Part of a network of reactions for the thermal atomic layer deposition of Al3Sc on itself. The slab was cut from the crystal at rev-vdW-DF2's lattice (a = 4.094 Å), and is 7.3 Å thick, with its lowest 50% of atoms held and Al and Sc outermost. In rev-vdW-DF2 it had the lowest surface energy of 9 endings of 5 low-index faces that aren't polar, each in its smallest cell, at chemical potentials midway between those of the film's equilibria with its two neighbouring solids. In rev-vdW-DF2's tests of this slab with Cl, CO and an adatom, a finer k-mesh than the energies' moved an energy of adsorption by up to 0.03 eV (2.3%), a wider cell (where the site was the same) by 0.04 eV (2.8%), and more held layers by 0.11 eV (7.6%), where the percentages are of those energies' mean size.", "method": "Plane-wave PAW DFT in our DFT code. rev-vdW-DF2 made the structures and vibrations, from starts that learned potentials proposed, and r²SCAN+rVV10, optB88-vdW and RPBE are single points on those structures. optB88-vdW is close kin to rev-vdW-DF2, so their agreement shows little. RPBE has no dispersion, so it binds large fragments too weakly, to the slab and to each other. A star marks what is adsorbed. Energies are electronic, with no zero-point energy unless they say so. PET-MAD ran with D3 dispersion. The slab is Al48Sc16, with its lowest 32 atoms held, in a cell of 1.16 nm² by 25 Å, with a dipole correction. Its k-mesh is 2×2 shifted for structures and 3×3 shifted for energies, which are extrapolated from a Gaussian smearing of 0.2 eV. Each energy had a search for lower electronic states. rev-vdW-DF2's also tested for a magnet, and the other methods have spin only where it found one. In a bond or a structure the slab's atoms are marked (s) and the layer's (l), and z is from the slab's highest atom under the layer alone. Atoms count as bonded within 1.22 times the sum of their covalent radii plus 0.1 Å, and hollows of different stacking aren't told apart. Wavenumbers are with the slab held still, so by the reduced mass the stretch of a bond to one of its atoms is too low, by up to about half where that atom is much the lighter. The layer is held still too, so the stretch of a heavy atom's bond to one of its light atoms can be several times too low. The layer's copies are spectators, and whatever the equation names is added to them. Every structure has that same count, which stay whole on the slab but are arranged anew, and its energy is taken against the layer alone, as its own search arranged it, which needn't be the lowest way. What is added can squeeze the spectators into the rest of a small cell, which can cost more than on a wide face at this coverage. Only a metal atom that is added, bare or in a complex, may bond to spectators, and not if one of its ligands is their like. Any other bond to one counts as another species, and so as another step. Whether such a layer would form, or last at a process's temperature, isn't tested here.", "the_layer_alone_in_rev-vdW-DF2": {"copies_by_their_bonds": {"Cl to 1 Al and 1 Sc": 10}}, "known_errors": ["Against 9 binding energies of H, O and small molecules on Ru, Rh and Ir, derived from measurements, the mean absolute error was 0.33 eV (29% of the mean size) in rev-vdW-DF2, 0.49 (43%) in r²SCAN+rVV10, 0.33 (29%) in optB88-vdW and 0.29 (25%) in RPBE. In rev-vdW-DF2, all of them were too strong. RPBE's error is mostly that of NH₃ and two alkanes, which it binds too weakly or not at all. In rev-vdW-DF2, 7 differences between them of over 0.2 eV (0.61 on average) were 25% off, and 100% had the right sign. So rev-vdW-DF2 missed our pass mark (0.2 eV and 25%, with differences under 50% off and 85% right in sign). Trends between faces are barely tested. No measured case had a halogen, a precursor or a large ligand, or was on Mo or a compound.", "That check is of clean faces. Among spectators only two values were checked, water's binding among O on Ru and CO's barrier to burning among O on Rh (with 0.44 of a layer, against the measured 0.5), and the mean absolute error was 0.18 eV (20% of the mean size) in rev-vdW-DF2, 0.33 (37%) in r²SCAN+rVV10, 0.18 (21%) in optB88-vdW and 0.27 (30%) in RPBE. These are too few for a pass.", "A lower arrangement may exist. A fragment that is no step's reactant has seldom had such a start.", "Of 161 random states and tops on covered faces, a search twice as long from another seed found one lower by over 0.1 eV for 29 (18%), by 1.12 eV at most, and only a higher one for 25. It found one for 1 of the 2 that had none.", "In 14 random cases with no spin in the narrower cells, VASP's r²SCAN+rVV10 gave the saddles' heights over their two ends within 0.008 eV of this program's on average (1.0% of their mean size), and 0.04 eV at worst."], "search": "The learned potential PET-MAD relaxed 60 starts, and then 32 changes to the lowest. One more had DFT's state on the clean face, held while the spectators settled. Some were set aside, as it broke up (1 start). Another learned potential relaxed the lowest again. DFT relaxed 6 of the proposed structures.", "reaction": "HCl(g) → HCl*", "its_energy_eV": {"covered": {"rev-vdW-DF2": -0.19, "r²SCAN+rVV10": -0.22, "optB88-vdW": -0.22, "RPBE": 0.2, "range": "0.42 eV, 202% of their mean size (0.03 eV without RPBE)", "signs": "differ, but only by RPBE's"}, "clean": {"rev-vdW-DF2": -0.36, "r²SCAN+rVV10": -0.39, "optB88-vdW": -0.38, "RPBE": -0.02}}, "rise_from_the_clean_face_eV": {"rev-vdW-DF2": 0.18, "r²SCAN+rVV10": 0.18, "optB88-vdW": 0.16, "RPBE": 0.21, "range": "0.05 eV, 27% of their mean size (0.02 eV without RPBE)", "signs": "agree"}, "in_rev-vdW-DF2": {"bonded": "it lies clear of the slab", "bonded_on_the_clean_face": "Cl to 1 Sc", "bonds_to_the_slab_Å": "none, and the nearest contact is 3.65 Å", "own_bonds_Å": {"Cl1–H2": 1.3}, "bader_charge_e": -0.02, "bader_charges_e": {"Cl1": -0.31, "H2": 0.29}, "work_function_eV": {"the_layer_alone": 5.17, "with_it": 5.3}, "wavenumbers_cm-1": "35 43 64 197 244 2724", "to_the_nearest_spectators_Å": ["H2–Cl(l) 2.41", "Cl1–Cl(l) 3.63", "Cl1–Cl(l) 3.88"], "structure_Å": "Cl1 0.00 0.00 3.91; H2 -0.05 -1.12 3.25; Cl(l) 0.04 -3.02 1.77; Cl(l) 0.65 2.76 1.64; Cl(l) -2.63 1.84 1.72"}, "notes": ["HCl* is bound differently on the clean face (Cl to 1 Sc), so the two faces' values are of unlike states."], "doubts": ["Some of these results are doubtful; see the notes after them."], "notes_on_the_results": {"doubts": ["In rev-vdW-DF2 1 of 2 starts of HCl* on the clean face didn't stay as they were. The lowest of those became Cl* + H*, 1.77 eV below the given state, which may be short-lived."]}, "run_times": ["a search for a fragment's layers with the learned potential PET-MAD (80 atoms): 886 s on 16 vCPUs (AMD EPYC).", "anneals by molecular dynamics, and relaxations with a learned potential, and not DFT (74 atoms): 28 s on one shared H100.", "relaxations with a learned potential, and not DFT, 2 runs (74 to 76 atoms): 1 to 2 s each on one shared H100.", "rev-vdW-DF2 relaxation of a slab in our DFT code, 11 runs (74 to 76 atoms): 23 to 158 s each on 16 vCPUs (AMD EPYC, Intel Xeon).", "rev-vdW-DF2 single point on a slab in our DFT code, with a search for lower electronic states, 4 runs (74 to 76 atoms): 25 to 210 s each on 16 vCPUs (AMD EPYC, Intel Xeon).", "a search for a fragment's poses with the learned potential PET-MAD (66 atoms): 137 s on 16 vCPUs (Intel Xeon).", "a search for a fragment's poses among spectators with the learned potential PET-MAD (76 atoms): 341 s on 16 vCPUs (Intel Xeon).", "a search for spectators' places around a held fragment with the learned potential PET-MAD (76 atoms): 108 s on 16 vCPUs (AMD EPYC).", "r²SCAN+rVV10 single point on a slab in our DFT code, with a search for lower electronic states, 2 runs (74 to 76 atoms): 120 to 169 s each on 16 vCPUs (AMD EPYC, Intel Xeon).", "optB88-vdW single point on a slab in our DFT code, with a search for lower electronic states, 2 runs (74 to 76 atoms): 31 to 51 s each on 16 vCPUs (AMD EPYC, Intel Xeon).", "RPBE single point on a slab in our DFT code, with a search for lower electronic states, 2 runs (74 to 76 atoms): 18 s each on 16 vCPUs (AMD EPYC).", "rev-vdW-DF2 force constants of an adsorbate by finite differences in our DFT code (76 atoms): 85 s on 16 vCPUs (AMD EPYC)."]}